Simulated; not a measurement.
{"formula": "Cs2KNiF6", "space_group": "I4/mmm", "property": "magnetic ordering temperature, exchange couplings and magnons", "method": {"name": "r²SCAN+U (U = 2.4 eV on Ni) fit to collinear orders' energies, with a classical Monte Carlo", "program": "The DFT code and UppASD 6.0.2", "known_error": "On oxides and fluorides with a U it was mostly too low, and came within a quarter of the measured ordering temperature for 7 of 9 in our first test but only 1 of 11 in a second, where it gave 0.1 to 2 times the measured one, and it was far too high for a ferromagnetic iodide."}, "notes": ["These values belong to the calculated collinear order, which may well not be the real one, and another order would have others.", "The couplings are from the energies of collinear orders, with the relaxed crystal held. 14 runs were made, in cells of up to 40 atoms. The k-meshes have 16 to 36 points.", "The model leaves out anisotropy, which can hold a collinear order against a small gain.", "The Curie–Weiss temperature is much rougher than an ordering temperature, and can have the wrong sign where couplings compete.", "A coupling's neighbours are the number of such pairs that an atom of its first site has, on average.", "With the same couplings, quantum spins S would have mean-field and Curie–Weiss temperatures (S + 1)/S times as large as these classical ones.", "With a U the couplings and magnons may still be too strong. Classical spins order too low, which can hide that in the temperature.", "The remaining notes are on the crystal's structure and ground state.", "In our tests on five chlorides and bromides, the gap in r²SCAN with a U was up to 1.5 eV too narrow. We have tested no fluoride, whose gap may be several eV too narrow.", "r²SCAN+U can choose the wrong magnetic order, or give one to a crystal that really has none.", "With a U, an order of the d orbitals can distort a crystal far more than it really does."], "caution": "Some of these results are doubtful; see the notes after them.", "structure": {"cell": {"a": 6.368, "c": 8.756}, "sites": [["Cs", "4d", 0, 0.5, 0.25], ["K", "2a", 0, 0, 0], ["Ni", "2b", 0, 0, 0.5], ["F", "4e", 0, 0, 0.2954], ["F", "8h", 0.2854, 0.2854, 0]], "relaxed_in": "r²SCAN+U (U = 2.4 eV on Ni)", "starting_structure": "a calculated one from the Materials Project"}, "values": {"curie_temperature_K": null, "mean_field_temperature_K": null, "curie_weiss_temperature_K": 0.42, "model_keeps_the_order": false, "magnon_bandwidth_meV": null, "mean_spins_with_what_they_induce_μB": {"Ni": 1.0}, "chief_couplings": [{"pair": "Ni–Ni", "distance_Å": 6.28, "neighbours": 8, "J_meV": 0.01}, {"pair": "Ni–Ni", "distance_Å": 6.37, "neighbours": 4, "J_meV": -0.01}, {"pair": "Ni–Ni", "distance_Å": 8.76, "neighbours": 2, "J_meV": 0.0}, {"pair": "Ni–Ni", "distance_Å": 9.01, "neighbours": 4, "J_meV": 0.02}]}, "ground_state": {"method": "r²SCAN+U", "program": "dft", "energy_above_hull_meV_per_atom": 0, "magnetic_order": "ferromagnetic", "kind_of_order_is_decided_in_this_method": false}, "notes_on_the_results": {"notes": ["They are fitted to E = −Σ J e·e over pairs of unit vectors, so a positive J favours parallel spins. There are 4 couplings, out to 9.0 Å, which take in those of longer bonds. The fit misses the energies by 0.00 meV per spin, where those energies span 0.10 meV per spin.", "All of one atom's couplings add up to: Ni +0.11 meV.", "Cooled in UppASD, the model ends in a spiral with a period of about 8.0 Å, 0.01 meV per spin below this order. That gain is 11.3% of the cooled state's energy. In that state the Ni–Ni pairs at 6.28 Å that are parallel in this order have a mean cosine of 0.00, and the Ni–Ni pairs at 6.37 Å that are parallel in this order have a mean cosine of −1.00.", "In a classical Monte Carlo (UppASD) the cooled state orders at 0.32 K, against 0.48 K in mean field. Since that state isn't the collinear order that was calculated, neither of its temperatures is given as a value. The order's stiffness depends on distant couplings, which stand in for all longer ones, so the Monte Carlo's figure is rough.", "The remaining notes are on the crystal's structure and ground state.", "The crystal's relaxation began in space group Fm-3m with 10 atoms in the primitive cell, and didn't keep that symmetry.", "The magnetic order is undecided, since the lowest states are too close to rank with confidence."]}, "run_times": {"this_property": ["r²SCAN+U single point, 10 runs (spin-polarised): from 18 s (20 atoms, 32 k-points) to 85 s (40 atoms, 16 k-points) on 4 vCPUs (AMD EPYC), summing to 5.2 min.", "r²SCAN+U single point, 4 runs (40 atoms, spin-polarised): from 11 s (16 k-points) to 17 s (18 k-points) on 16 vCPUs (AMD EPYC), summing to 56 s.", "UppASD, classical Heisenberg Monte Carlo temperature scan with the model's ground state (1 spin and 9 couplings per cell, supercells of some thousands of spins): 16 s on 16 vCPUs (Intel Xeon).", "Together these used 40 vCPU-minutes."]}}